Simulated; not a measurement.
{"series": "On HfF₄(100), a reagent hands one NMe₂ to one Hf atom, and leaves with one of the surface's halogen atoms", "what_changes": "the reagent", "about": "These values are gathered from the members' own records, and the series may have further members that aren't given here. A pair of members is compared in the methods that have both. The methods disagree on it if two put it in opposite orders, each by more than any stated margin, and it's otherwise too close to tell if one is within that margin. Signs are counted likewise. A percentage is null where the mean size is within the margin. Agreement between methods doesn't show that they're right.", "quantities": [{"quantity": "the barrier from the lowest earlier minimum on the surface to the saddle, in eV", "methods_and_checks": ["A model of a step in thermal atomic layer etching. Materials and reagents are varied systematically, so this pair needn't be a known or workable etch. A star marks what is bound to the surface. Each gas is the one written molecule, though some would condense or form dimers, as those of Al and Ga do strongly. Plane-wave PAW DFT on slabs in the DFT code, with no zero-point terms. A learned potential proposed the structures, r²SCAN+rVV10 converged them, and any other method is a single point on those. This sort missed our check against the temperatures at which chlorosilanes begin to exchange Cl for F on fluoride powders, which tests only an order. Over 14 cases, the path's highest point over the free reagent in r²SCAN+rVV10 put 16 of 22 like pairs (73%) in the measured order, where the mark was 75% and chance gives 50%. No other reagent or sort of surface was tested. Si(CH₃)₄, which doesn't react, lay above SiCl₄ on 5 of the 5 fluorides that have both values, where the mark was 5 of 6. No single step's measured barrier was found. RPBE has no dispersion term, so can put a state that dispersion binds, as it does a large adsorbed molecule, far too high. The methods' agreement is therefore also counted without it. A search with twice the effort and another seed led DFT to a highest saddle or a product over 0.1 eV lower in 8 of 28 repeated cases (by up to 1.19 eV), and to another sort of outcome in 3. On bare oxides alone, it found a lower one in 4 of 7. "], "members": [{"member": "Ga(NMe₂)₃", "note": "F* + Ga(NMe₂)₃ → NMe₂* + GaF(NMe₂)₂. NMe₂ is dimethylamide. Ga goes to a bridging F of the same Hf atom. The Ga–F bond is already made at the path's start, and its forming may have a barrier. The path starts after a move of one of the surface's F, whose barrier is unknown. In r²SCAN+rVV10 this path's own products lie 1.9 eV above the saddle. Its own record lists a doubt.", "r²SCAN+rVV10": 0.8, "HSE06-D3(BJ)": 0.85, "rev-vdW-DF2": 0.77, "RPBE": 0.83, "ωB97M-V": 0.79}, {"member": "Si(CH₃)₃(NMe₂)", "note": "F* + Si(CH₃)₃(NMe₂) → NMe₂* + SiF(CH₃)₃. NMe₂ is dimethylamide. Si goes to a terminal F of the same Hf atom. Its own record lists a doubt.", "r²SCAN+rVV10": 1.46, "HSE06-D3(BJ)": 1.4, "rev-vdW-DF2": 1.37, "RPBE": 1.18, "ωB97M-V": 1.51}, {"member": "Ti(NMe₂)₄", "note": "F* + Ti(NMe₂)₄ → NMe₂* + TiF(NMe₂)₃. NMe₂ is dimethylamide. Ti goes to a terminal F of the same Hf atom. The Ti–F bond is already made at the path's start, and its forming may have a barrier. In r²SCAN+rVV10 this path's own products lie 1.3 eV above the saddle. Its own record lists a doubt.", "r²SCAN+rVV10": 0.21, "HSE06-D3(BJ)": 0.16, "rev-vdW-DF2": 0.17, "RPBE": 0.07, "ωB97M-V": 0.23}], "agreement": {"margin": 0.03, "all methods but RPBE": {"on_each_member's_sign": {"agree": 3, "disagree": 0}, "on_each_pair's_order": {"agree": 3, "disagree": 0}}, "all methods": {"on_each_member's_sign": {"agree": 3, "disagree": 0}, "on_each_pair's_order": {"agree": 3, "disagree": 0}}, "HSE06-D3(BJ) against r²SCAN+rVV10": {"on_each_member's_sign": {"agree": 3, "disagree": 0}, "on_each_pair's_order": {"agree": 3, "disagree": 0}, "mean_difference": -0.02, "mean_absolute_difference_as_percent_of_the_mean_size": 6.5, "mean_absolute_difference_in_changes_between_members_as_percent_of_their_mean_size": 8.8}, "rev-vdW-DF2 against r²SCAN+rVV10": {"on_each_member's_sign": {"agree": 3, "disagree": 0}, "on_each_pair's_order": {"agree": 3, "disagree": 0}, "mean_difference": -0.0533, "mean_absolute_difference_as_percent_of_the_mean_size": 6.5, "mean_absolute_difference_in_changes_between_members_as_percent_of_their_mean_size": 4.8}, "ωB97M-V against r²SCAN+rVV10": {"on_each_member's_sign": {"agree": 3, "disagree": 0}, "on_each_pair's_order": {"agree": 3, "disagree": 0}, "mean_difference": 0.02, "mean_absolute_difference_as_percent_of_the_mean_size": 3.2, "mean_absolute_difference_in_changes_between_members_as_percent_of_their_mean_size": 4.8}, "RPBE against r²SCAN+rVV10": {"on_each_member's_sign": {"agree": 3, "disagree": 0}, "on_each_pair's_order": {"agree": 3, "disagree": 0}, "mean_difference": -0.13, "mean_absolute_difference_as_percent_of_the_mean_size": 18.2, "mean_absolute_difference_in_changes_between_members_as_percent_of_their_mean_size": 24.8}}}, {"quantity": "the largest rise on the whole way from the reactants to the products, any desorption included, in eV", "methods_and_checks": ["A model of a step in thermal atomic layer etching. Materials and reagents are varied systematically, so this pair needn't be a known or workable etch. A star marks what is bound to the surface. Each gas is the one written molecule, though some would condense or form dimers, as those of Al and Ga do strongly. Plane-wave PAW DFT on slabs in the DFT code, with no zero-point terms. A learned potential proposed the structures, r²SCAN+rVV10 converged them, and any other method is a single point on those. This sort missed our check against the temperatures at which chlorosilanes begin to exchange Cl for F on fluoride powders, which tests only an order. Over 14 cases, the path's highest point over the free reagent in r²SCAN+rVV10 put 16 of 22 like pairs (73%) in the measured order, where the mark was 75% and chance gives 50%. No other reagent or sort of surface was tested. Si(CH₃)₄, which doesn't react, lay above SiCl₄ on 5 of the 5 fluorides that have both values, where the mark was 5 of 6. No single step's measured barrier was found. RPBE has no dispersion term, so can put a state that dispersion binds, as it does a large adsorbed molecule, far too high. The methods' agreement is therefore also counted without it. A search with twice the effort and another seed led DFT to a highest saddle or a product over 0.1 eV lower in 8 of 28 repeated cases (by up to 1.19 eV), and to another sort of outcome in 3. On bare oxides alone, it found a lower one in 4 of 7. "], "members": [{"member": "Ga(NMe₂)₃", "note": "F* + Ga(NMe₂)₃ → NMe₂* + GaF(NMe₂)₂. NMe₂ is dimethylamide. Ga goes to a bridging F of the same Hf atom. The Ga–F bond is already made at the path's start, and its forming may have a barrier. The path starts after a move of one of the surface's F, whose barrier is unknown. In r²SCAN+rVV10 this path's own products lie 1.9 eV above the saddle. Its own record lists a doubt.", "r²SCAN+rVV10": 2.72, "HSE06-D3(BJ)": 2.39, "rev-vdW-DF2": 2.12, "RPBE": 0.86, "ωB97M-V": 2.77}, {"member": "Si(CH₃)₃(NMe₂)", "note": "F* + Si(CH₃)₃(NMe₂) → NMe₂* + SiF(CH₃)₃. NMe₂ is dimethylamide. Si goes to a terminal F of the same Hf atom. Its own record lists a doubt.", "r²SCAN+rVV10": 1.48, "HSE06-D3(BJ)": 1.4, "rev-vdW-DF2": 1.37, "RPBE": 1.44, "ωB97M-V": 1.57}, {"member": "Ti(NMe₂)₄", "note": "F* + Ti(NMe₂)₄ → NMe₂* + TiF(NMe₂)₃. NMe₂ is dimethylamide. Ti goes to a terminal F of the same Hf atom. The Ti–F bond is already made at the path's start, and its forming may have a barrier. In r²SCAN+rVV10 this path's own products lie 1.3 eV above the saddle. In r²SCAN+rVV10 it is the leaving molecule's desorption (with any later settling of the surface), after the exchange, from the most strongly bound state that a separate search found, into which no path was calculated. Along the path alone it's 1.50 eV. Its own record lists a doubt.", "r²SCAN+rVV10": 2.07, "HSE06-D3(BJ)": 1.92, "rev-vdW-DF2": 1.62, "RPBE": 0.56, "ωB97M-V": 2.05}], "agreement": {"margin": 0.03, "all methods but RPBE": {"on_each_member's_sign": {"agree": 3, "disagree": 0}, "on_each_pair's_order": {"agree": 3, "disagree": 0}}, "all methods": {"on_each_member's_sign": {"agree": 3, "disagree": 0}, "on_each_pair's_order": {"agree": 1, "disagree": 2}}, "HSE06-D3(BJ) against r²SCAN+rVV10": {"on_each_member's_sign": {"agree": 3, "disagree": 0}, "on_each_pair's_order": {"agree": 3, "disagree": 0}, "mean_difference": -0.187, "mean_absolute_difference_as_percent_of_the_mean_size": 8.9, "mean_absolute_difference_in_changes_between_members_as_percent_of_their_mean_size": 20.2}, "rev-vdW-DF2 against r²SCAN+rVV10": {"on_each_member's_sign": {"agree": 3, "disagree": 0}, "on_each_pair's_order": {"agree": 3, "disagree": 0}, "mean_difference": -0.387, "mean_absolute_difference_as_percent_of_the_mean_size": 18.5, "mean_absolute_difference_in_changes_between_members_as_percent_of_their_mean_size": 39.5}, "ωB97M-V against r²SCAN+rVV10": {"on_each_member's_sign": {"agree": 3, "disagree": 0}, "on_each_pair's_order": {"agree": 3, "disagree": 0}, "mean_difference": 0.04, "mean_absolute_difference_as_percent_of_the_mean_size": 2.6, "mean_absolute_difference_in_changes_between_members_as_percent_of_their_mean_size": 8.9}, "RPBE against r²SCAN+rVV10": {"on_each_member's_sign": {"agree": 3, "disagree": 0}, "on_each_pair's_order": {"agree": 1, "disagree": 2}, "mean_difference": -1.14, "mean_absolute_difference_as_percent_of_the_mean_size": 54.4, "mean_absolute_difference_in_changes_between_members_as_percent_of_their_mean_size": 146.8}}}, {"quantity": "the saddle's energy from the gas, in eV", "methods_and_checks": ["A model of a step in thermal atomic layer etching. Materials and reagents are varied systematically, so this pair needn't be a known or workable etch. A star marks what is bound to the surface. Each gas is the one written molecule, though some would condense or form dimers, as those of Al and Ga do strongly. Plane-wave PAW DFT on slabs in the DFT code, with no zero-point terms. A learned potential proposed the structures, r²SCAN+rVV10 converged them, and any other method is a single point on those. This sort missed our check against the temperatures at which chlorosilanes begin to exchange Cl for F on fluoride powders, which tests only an order. Over 14 cases, the path's highest point over the free reagent in r²SCAN+rVV10 put 16 of 22 like pairs (73%) in the measured order, where the mark was 75% and chance gives 50%. No other reagent or sort of surface was tested. Si(CH₃)₄, which doesn't react, lay above SiCl₄ on 5 of the 5 fluorides that have both values, where the mark was 5 of 6. No single step's measured barrier was found. RPBE has no dispersion term, so can put a state that dispersion binds, as it does a large adsorbed molecule, far too high. The methods' agreement is therefore also counted without it. A search with twice the effort and another seed led DFT to a highest saddle or a product over 0.1 eV lower in 8 of 28 repeated cases (by up to 1.19 eV), and to another sort of outcome in 3. On bare oxides alone, it found a lower one in 4 of 7. "], "members": [{"member": "Ga(NMe₂)₃", "note": "F* + Ga(NMe₂)₃ → NMe₂* + GaF(NMe₂)₂. NMe₂ is dimethylamide. Ga goes to a bridging F of the same Hf atom. The Ga–F bond is already made at the path's start, and its forming may have a barrier. The path starts after a move of one of the surface's F, whose barrier is unknown. In r²SCAN+rVV10 this path's own products lie 1.9 eV above the saddle. Its own record lists a doubt.", "r²SCAN+rVV10": -1.97, "HSE06-D3(BJ)": -1.6, "rev-vdW-DF2": -1.35, "RPBE": 0.86, "ωB97M-V": -1.99}, {"member": "Si(CH₃)₃(NMe₂)", "note": "F* + Si(CH₃)₃(NMe₂) → NMe₂* + SiF(CH₃)₃. NMe₂ is dimethylamide. Si goes to a terminal F of the same Hf atom. Its own record lists a doubt.", "r²SCAN+rVV10": -0.4, "HSE06-D3(BJ)": -0.24, "rev-vdW-DF2": -0.09, "RPBE": 1.44, "ωB97M-V": -0.39}, {"member": "Ti(NMe₂)₄", "note": "F* + Ti(NMe₂)₄ → NMe₂* + TiF(NMe₂)₃. NMe₂ is dimethylamide. Ti goes to a terminal F of the same Hf atom. The Ti–F bond is already made at the path's start, and its forming may have a barrier. In r²SCAN+rVV10 this path's own products lie 1.3 eV above the saddle. Its own record lists a doubt.", "r²SCAN+rVV10": -1.85, "HSE06-D3(BJ)": -1.66, "rev-vdW-DF2": -1.38, "RPBE": 0.56, "ωB97M-V": -1.79}], "agreement": {"margin": 0.03, "all methods but RPBE": {"on_each_member's_sign": {"agree": 3, "disagree": 0}, "on_each_pair's_order": {"agree": 2, "disagree": 1}}, "all methods": {"on_each_member's_sign": {"agree": 0, "disagree": 3}, "on_each_pair's_order": {"agree": 2, "disagree": 1}}, "HSE06-D3(BJ) against r²SCAN+rVV10": {"on_each_member's_sign": {"agree": 3, "disagree": 0}, "on_each_pair's_order": {"agree": 2, "disagree": 1}, "mean_difference": 0.24, "mean_absolute_difference_as_percent_of_the_mean_size": 17.1, "mean_absolute_difference_in_changes_between_members_as_percent_of_their_mean_size": 13.4}, "rev-vdW-DF2 against r²SCAN+rVV10": {"on_each_member's_sign": {"agree": 3, "disagree": 0}, "on_each_pair's_order": {"agree": 2, "disagree": 0, "too_close_to_tell": 1}, "mean_difference": 0.467, "mean_absolute_difference_as_percent_of_the_mean_size": 33.2, "mean_absolute_difference_in_changes_between_members_as_percent_of_their_mean_size": 19.7}, "ωB97M-V against r²SCAN+rVV10": {"on_each_member's_sign": {"agree": 3, "disagree": 0}, "on_each_pair's_order": {"agree": 3, "disagree": 0}, "mean_difference": 0.0167, "mean_absolute_difference_as_percent_of_the_mean_size": 2.1, "mean_absolute_difference_in_changes_between_members_as_percent_of_their_mean_size": 5.1}, "RPBE against r²SCAN+rVV10": {"on_each_member's_sign": {"agree": 0, "disagree": 3}, "on_each_pair's_order": {"agree": 2, "disagree": 1}, "mean_difference": 2.36, "mean_absolute_difference_as_percent_of_the_mean_size": 167.8, "mean_absolute_difference_in_changes_between_members_as_percent_of_their_mean_size": 63.1}}}, {"quantity": "the adsorption energy, in eV", "methods_and_checks": ["A model of a step in thermal atomic layer etching. Materials and reagents are varied systematically, so this pair needn't be a known or workable etch. A star marks what is bound to the surface. Each gas is the one written molecule, though some would condense or form dimers, as those of Al and Ga do strongly. Plane-wave PAW DFT on slabs in the DFT code, with no zero-point terms. A learned potential proposed the structures, r²SCAN+rVV10 converged them, and any other method is a single point on those. This sort missed our check against the temperatures at which chlorosilanes begin to exchange Cl for F on fluoride powders, which tests only an order. Over 14 cases, the path's highest point over the free reagent in r²SCAN+rVV10 put 16 of 22 like pairs (73%) in the measured order, where the mark was 75% and chance gives 50%. No other reagent or sort of surface was tested. Si(CH₃)₄, which doesn't react, lay above SiCl₄ on 5 of the 5 fluorides that have both values, where the mark was 5 of 6. No single step's measured barrier was found. RPBE has no dispersion term, so can put a state that dispersion binds, as it does a large adsorbed molecule, far too high. The methods' agreement is therefore also counted without it. A search with twice the effort and another seed led DFT to a highest saddle or a product over 0.1 eV lower in 8 of 28 repeated cases (by up to 1.19 eV), and to another sort of outcome in 3. On bare oxides alone, it found a lower one in 4 of 7. "], "members": [{"member": "Ga(NMe₂)₃", "note": "F* + Ga(NMe₂)₃ → NMe₂* + GaF(NMe₂)₂. NMe₂ is dimethylamide. The gas is bound as an adduct, by its Ga to the surface's F. Its own record lists a doubt.", "r²SCAN+rVV10": -2.77, "HSE06-D3(BJ)": -2.45, "rev-vdW-DF2": -2.12, "RPBE": 0.02, "ωB97M-V": -2.78}, {"member": "Si(CH₃)₃(NMe₂)", "note": "F* + Si(CH₃)₃(NMe₂) → NMe₂* + SiF(CH₃)₃. NMe₂ is dimethylamide. Its own record lists a doubt.", "r²SCAN+rVV10": -1.85, "HSE06-D3(BJ)": -1.64, "rev-vdW-DF2": -1.45, "RPBE": 0.26, "ωB97M-V": -1.89}, {"member": "Ti(NMe₂)₄", "note": "F* + Ti(NMe₂)₄ → NMe₂* + TiF(NMe₂)₃. NMe₂ is dimethylamide. The gas is bound as an adduct, by its Ti to the surface's F. Its own record lists a doubt.", "r²SCAN+rVV10": -2.05, "HSE06-D3(BJ)": -1.83, "rev-vdW-DF2": -1.55, "RPBE": 0.49, "ωB97M-V": -2.02}], "agreement": {"margin": 0.03, "all methods but RPBE": {"on_each_member's_sign": {"agree": 3, "disagree": 0}, "on_each_pair's_order": {"agree": 3, "disagree": 0}}, "all methods": {"on_each_member's_sign": {"agree": 0, "disagree": 2, "too_close_to_tell": 1}, "on_each_pair's_order": {"agree": 2, "disagree": 1}}, "HSE06-D3(BJ) against r²SCAN+rVV10": {"on_each_member's_sign": {"agree": 3, "disagree": 0}, "on_each_pair's_order": {"agree": 3, "disagree": 0}, "mean_difference": 0.25, "mean_absolute_difference_as_percent_of_the_mean_size": 11.2, "mean_absolute_difference_in_changes_between_members_as_percent_of_their_mean_size": 12.0}, "rev-vdW-DF2 against r²SCAN+rVV10": {"on_each_member's_sign": {"agree": 3, "disagree": 0}, "on_each_pair's_order": {"agree": 3, "disagree": 0}, "mean_difference": 0.517, "mean_absolute_difference_as_percent_of_the_mean_size": 23.2, "mean_absolute_difference_in_changes_between_members_as_percent_of_their_mean_size": 27.2}, "ωB97M-V against r²SCAN+rVV10": {"on_each_member's_sign": {"agree": 3, "disagree": 0}, "on_each_pair's_order": {"agree": 3, "disagree": 0}, "mean_difference": -0.00667, "mean_absolute_difference_as_percent_of_the_mean_size": 1.2, "mean_absolute_difference_in_changes_between_members_as_percent_of_their_mean_size": 7.6}, "RPBE against r²SCAN+rVV10": {"on_each_member's_sign": {"agree": 0, "disagree": 2, "too_close_to_tell": 1}, "on_each_pair's_order": {"agree": 2, "disagree": 1}, "mean_difference": 2.48, "mean_absolute_difference_as_percent_of_the_mean_size": 111.5, "mean_absolute_difference_in_changes_between_members_as_percent_of_their_mean_size": 73.9}}}, {"quantity": "the reaction energy, in eV", "methods_and_checks": ["A model of a step in thermal atomic layer etching. Materials and reagents are varied systematically, so this pair needn't be a known or workable etch. A star marks what is bound to the surface. Each gas is the one written molecule, though some would condense or form dimers, as those of Al and Ga do strongly. Plane-wave PAW DFT on slabs in the DFT code, with no zero-point terms. A learned potential proposed the structures, r²SCAN+rVV10 converged them, and any other method is a single point on those. This sort missed our check against the temperatures at which chlorosilanes begin to exchange Cl for F on fluoride powders, which tests only an order. Over 14 cases, the path's highest point over the free reagent in r²SCAN+rVV10 put 16 of 22 like pairs (73%) in the measured order, where the mark was 75% and chance gives 50%. No other reagent or sort of surface was tested. Si(CH₃)₄, which doesn't react, lay above SiCl₄ on 5 of the 5 fluorides that have both values, where the mark was 5 of 6. No single step's measured barrier was found. RPBE has no dispersion term, so can put a state that dispersion binds, as it does a large adsorbed molecule, far too high. The methods' agreement is therefore also counted without it. A search with twice the effort and another seed led DFT to a highest saddle or a product over 0.1 eV lower in 8 of 28 repeated cases (by up to 1.19 eV), and to another sort of outcome in 3. On bare oxides alone, it found a lower one in 4 of 7. "], "members": [{"member": "Ga(NMe₂)₃", "note": "F* + Ga(NMe₂)₃ → NMe₂* + GaF(NMe₂)₂. NMe₂ is dimethylamide. Its own record lists a doubt.", "r²SCAN+rVV10": -0.05, "HSE06-D3(BJ)": -0.06, "rev-vdW-DF2": 0.01, "RPBE": 0.27, "ωB97M-V": -0.01}, {"member": "Si(CH₃)₃(NMe₂)", "note": "F* + Si(CH₃)₃(NMe₂) → NMe₂* + SiF(CH₃)₃. NMe₂ is dimethylamide. The surface after is in the lowest form that was found with the ligand on that atom, and not the path's own. Its own record lists a doubt.", "r²SCAN+rVV10": -0.43, "rev-vdW-DF2": -0.32, "RPBE": -0.03, "HSE06-D3(BJ)": -0.39, "ωB97M-V": -0.36}, {"member": "Ti(NMe₂)₄", "note": "F* + Ti(NMe₂)₄ → NMe₂* + TiF(NMe₂)₃. NMe₂ is dimethylamide. The surface after is in the lowest form that was found with the ligand on that atom, and not the path's own. Its own record lists a doubt.", "r²SCAN+rVV10": -0.61, "rev-vdW-DF2": -0.53, "RPBE": -0.27, "HSE06-D3(BJ)": -0.57, "ωB97M-V": -0.56}], "agreement": {"margin": 0.03, "all methods but RPBE": {"on_each_member's_sign": {"agree": 2, "disagree": 0, "too_close_to_tell": 1}, "on_each_pair's_order": {"agree": 3, "disagree": 0}}, "all methods": {"on_each_member's_sign": {"agree": 1, "disagree": 1, "too_close_to_tell": 1}, "on_each_pair's_order": {"agree": 3, "disagree": 0}}, "HSE06-D3(BJ) against r²SCAN+rVV10": {"on_each_member's_sign": {"agree": 3, "disagree": 0}, "on_each_pair's_order": {"agree": 3, "disagree": 0}, "mean_difference": 0.0233, "mean_absolute_difference_as_percent_of_the_mean_size": 8.3, "mean_absolute_difference_in_changes_between_members_as_percent_of_their_mean_size": 8.9}, "rev-vdW-DF2 against r²SCAN+rVV10": {"on_each_member's_sign": {"agree": 2, "disagree": 0, "too_close_to_tell": 1}, "on_each_pair's_order": {"agree": 3, "disagree": 0}, "mean_difference": 0.0833, "mean_absolute_difference_as_percent_of_the_mean_size": 22.9, "mean_absolute_difference_in_changes_between_members_as_percent_of_their_mean_size": 8.9}, "ωB97M-V against r²SCAN+rVV10": {"on_each_member's_sign": {"agree": 2, "disagree": 0, "too_close_to_tell": 1}, "on_each_pair's_order": {"agree": 3, "disagree": 0}, "mean_difference": 0.0533, "mean_absolute_difference_as_percent_of_the_mean_size": 14.7, "mean_absolute_difference_in_changes_between_members_as_percent_of_their_mean_size": 5.4}, "RPBE against r²SCAN+rVV10": {"on_each_member's_sign": {"agree": 1, "disagree": 1, "too_close_to_tell": 1}, "on_each_pair's_order": {"agree": 3, "disagree": 0}, "mean_difference": 0.353, "mean_absolute_difference_as_percent_of_the_mean_size": 97.2, "mean_absolute_difference_in_changes_between_members_as_percent_of_their_mean_size": 14.3}}}]}